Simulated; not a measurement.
{"formula": "MgTiCo2", "space_group": "Fm-3m", "property": "orbital make-up of the electronic states", "method": {"name": "r²SCAN, with Löwdin's projections of the states", "program": "our DFT code", "known_error": "In our tests on 61 crystals, our DFT code and VASP agreed within 0.05 eV on a centre and 1 point on a share nine times in ten, but another choice of orbitals often changes a share by 10 to 60% of itself, and typically moves a centre by 0.1 eV, or by 0.3 for an early metal's d and 0.7 for a metal's p."}, "notes": ["Our DFT code projects the states on free atoms' orbitals, made orthogonal by Löwdin's method, and our own script averages over energy, so counts and shares are approximate.", "A shell's centre is the mean energy of the middle 80% of its filled states, over all its element's atoms, and its marks are the means around their 10% and 90% points. Its count includes its share of the bonds, so a formally empty shell has one too.", "Energies are from the Fermi level, and states are counted down to −12 eV, or −17 for Ti 3d. A shell may have gaps between its marks, so its centre is a mean and needn't be a level. Weight in a distant band can pull a mark far out, and the centre too.", "Densities of states are of both spins, and are converged to about 5%, except beside narrow peaks and in dips. Those at the Fermi level are averaged over about 0.1 eV, so beside a steep edge they take in its tail.", "The rest of the states lies in shells that aren't named, such as most elements' outer s, or in no orbital, as between the atoms. Most metals' empty p shells aren't projected on, so their neighbours' counts and shares take in part of that weight.", "The remaining notes are on the crystal's structure and ground state.", "r²SCAN puts the magnetic metals Cr, Fe and Co too low in energy beside many of their compounds, so one that has been made can seem unstable, most of all where that element is among its competing phases.", "r²SCAN can give a metal moments that are too large, or that the real one lacks, and can choose the wrong order."], "caution": "The crystal's structure or ground state is in some doubt; see the notes after the results.", "structure": {"cell": {"a": 5.955}, "sites": [["Mg", "4a", 0, 0, 0], ["Ti", "4b", 0.5, 0.5, 0.5], ["Co", "8c", 0.25, 0.25, 0.25]], "relaxed_in": "r²SCAN", "starting_structure": "a calculated one from the Alexandria database"}, "values": {"filled_shells": {"Ti 3d": {"electrons_per_atom": 3.1, "centre_eV": -1.77, "lower_mark_eV": -3.6, "upper_mark_eV": -0.5}, "Co 3d": {"electrons_per_atom": 8.0, "centre_eV": -1.72, "lower_mark_eV": -3.0, "upper_mark_eV": -0.7}}, "states_at_the_fermi_level_per_eV_per_atom": 0.37, "mean_states_per_eV_per_atom_in_ranges_from_the_fermi_level": {"−1.5 to 0 eV": 1.6, "−0.3 to 0 eV": 0.48, "0 to 0.3 eV": 0.34, "0 to 1.5 eV": 0.45}, "shares_at_the_fermi_level_percent": {"Co 3d": 32, "Ti 3d": 31, "the rest": 37}, "states_at_the_fermi_level_per_eV_per_atom_of_its_element": {"Ti 3d": 0.46, "Co 3d": 0.24}}, "ground_state": {"method": "r²SCAN", "program": "our DFT code", "energy_above_hull_meV_per_atom": 86, "magnetic_order": "antiferromagnetic"}, "notes_on_the_results": {"notes": ["Within 1.5 eV of the Fermi level the density of states, per eV and atom and averaged over about 0.1 eV, is highest (2.81) at −1.15 eV. It stays above half of that from −1.53 to −0.58 eV, which reaches beyond those 1.5 eV. Within 1.5 eV of the Fermi level it is lowest (0.27) at +0.55 eV.", "The remaining notes are on the crystal's structure and ground state.", "Another structure of this formula, one from Alexandria in space group P4/mmm, lies 51 meV per atom below the crystal.", "In its magnetic order, a distortion strains the crystal by up to 1.6%, which is averaged out in the structure that is given."]}, "run_times": {"this_property": ["Our DFT code, r²SCAN single point with density of states (8 atoms, 486 k-points, 2,816-point k-mesh for the density of states, spin-polarised): 25 s on 16 vCPUs (AMD EPYC)."]}}